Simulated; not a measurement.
{"series": "Al0.67Sc0.33N with 2 X on cation sites and 2 C on anion sites, in a cell of 48 formula units, stress-free", "what_changes": "the element X", "about": "These values are gathered from the members' own records, and the series may have further members that aren't given here. A pair of members is compared in the methods that have both. The methods disagree on it if two put it in opposite orders, each by more than any stated margin, and it's otherwise too close to tell if one is within that margin. Signs are counted likewise. A percentage is null where the mean size is within the margin. Agreement between methods doesn't show that they're right.", "quantities": [{"quantity": "the rock salt phase's energy over the wurtzite phase's, in meV per formula unit", "methods_and_checks": ["DFT, from structures that the learned potential PET-MAD proposed. Each semilocal functional has its own relaxations, and any other method is a single point on those of r²SCAN+rVV10. Rock salt's cations are always quasi-random. The nearest checks against measurements follow, for r²SCAN+rVV10. The dopant's share past which rock salt is lower than wurtzite, against where it first appears in films: 33% off on 4 values (mark 25%). This missed our marks. It's 49% against 35 to 40% in AlScN, 37% against 58% in ZnMgO, and 19% against 30% in AlCrN."], "members": [{"member": "Si", "r²SCAN+rVV10": 157.2, "r²SCAN": 202.1, "PBEsol": 74.0, "LDA": 52.4, "HSE06": 164.3}, {"member": "Ti", "r²SCAN+rVV10": 92.7, "r²SCAN": 138.0, "PBEsol": 17.6, "LDA": -5.1, "HSE06": 101.3}, {"member": "Hf", "r²SCAN+rVV10": 100.6, "r²SCAN": 145.8, "PBEsol": 26.5, "LDA": 6.1, "HSE06": 109.2}], "agreement": {"margin": 2.0, "all methods": {"on_each_member's_sign": {"agree": 2, "disagree": 1}, "on_each_pair's_order": {"agree": 3, "disagree": 0}}, "r²SCAN against r²SCAN+rVV10": {"on_each_member's_sign": {"agree": 3, "disagree": 0}, "on_each_pair's_order": {"agree": 3, "disagree": 0}, "mean_difference": 45.1, "mean_absolute_difference_as_percent_of_the_mean_size": 38.6, "mean_absolute_difference_in_changes_between_members_as_percent_of_their_mean_size": 0.6}, "PBEsol against r²SCAN+rVV10": {"on_each_member's_sign": {"agree": 3, "disagree": 0}, "on_each_pair's_order": {"agree": 3, "disagree": 0}, "mean_difference": -77.5, "mean_absolute_difference_as_percent_of_the_mean_size": 66.3, "mean_absolute_difference_in_changes_between_members_as_percent_of_their_mean_size": 14.1}, "LDA against r²SCAN+rVV10": {"on_each_member's_sign": {"agree": 2, "disagree": 1}, "on_each_pair's_order": {"agree": 3, "disagree": 0}, "mean_difference": -99.0, "mean_absolute_difference_as_percent_of_the_mean_size": 84.8, "mean_absolute_difference_in_changes_between_members_as_percent_of_their_mean_size": 16.0}, "HSE06 against r²SCAN+rVV10": {"on_each_member's_sign": {"agree": 3, "disagree": 0}, "on_each_pair's_order": {"agree": 3, "disagree": 0}, "mean_difference": 8.1, "mean_absolute_difference_as_percent_of_the_mean_size": 6.9, "mean_absolute_difference_in_changes_between_members_as_percent_of_their_mean_size": 2.3}}}, {"quantity": "the wurtzite phase's gap, in eV", "methods_and_checks": ["DFT, from structures that the learned potential PET-MAD proposed. Each semilocal functional has its own relaxations, and any other method is a single point on those of r²SCAN+rVV10. The gap counts a defect's level. The nearest checks against measurements follow. The HSE06 gap, against AlScN, AlBN, AlYN and ZnMgO films: 12% off on 13 values (mark 10%); the changes are 39% off; 7 of 8 go the right way. This missed our marks."], "members": [{"member": "Si", "r²SCAN+rVV10": 2.53, "r²SCAN": 2.56, "PBEsol": 2.12, "LDA": 2.05, "HSE06": 3.34}, {"member": "Ti", "r²SCAN+rVV10": 3.06, "r²SCAN": 3.08, "PBEsol": 2.66, "LDA": 2.61, "HSE06": 3.84}, {"member": "Hf", "r²SCAN+rVV10": 2.61, "r²SCAN": 2.64, "PBEsol": 2.19, "LDA": 2.1, "HSE06": 3.34}], "agreement": {"margin": 0.03, "all methods": {"on_each_member's_sign": {"agree": 3, "disagree": 0}, "on_each_pair's_order": {"agree": 2, "disagree": 0, "too_close_to_tell": 1}}, "r²SCAN against r²SCAN+rVV10": {"on_each_member's_sign": {"agree": 3, "disagree": 0}, "on_each_pair's_order": {"agree": 3, "disagree": 0}, "mean_difference": 0.0267, "mean_absolute_difference_as_percent_of_the_mean_size": 1.0, "mean_absolute_difference_in_changes_between_members_as_percent_of_their_mean_size": 1.9}, "PBEsol against r²SCAN+rVV10": {"on_each_member's_sign": {"agree": 3, "disagree": 0}, "on_each_pair's_order": {"agree": 3, "disagree": 0}, "mean_difference": -0.41, "mean_absolute_difference_as_percent_of_the_mean_size": 15.0, "mean_absolute_difference_in_changes_between_members_as_percent_of_their_mean_size": 3.8}, "LDA against r²SCAN+rVV10": {"on_each_member's_sign": {"agree": 3, "disagree": 0}, "on_each_pair's_order": {"agree": 3, "disagree": 0}, "mean_difference": -0.48, "mean_absolute_difference_as_percent_of_the_mean_size": 17.6, "mean_absolute_difference_in_changes_between_members_as_percent_of_their_mean_size": 11.3}, "HSE06 against r²SCAN+rVV10": {"on_each_member's_sign": {"agree": 3, "disagree": 0}, "on_each_pair's_order": {"agree": 2, "disagree": 0, "too_close_to_tell": 1}, "mean_difference": 0.773, "mean_absolute_difference_as_percent_of_the_mean_size": 28.3, "mean_absolute_difference_in_changes_between_members_as_percent_of_their_mean_size": 15.1}}}, {"quantity": "the barrier to uniform reversal by the layered hexagonal structure, in meV per formula unit", "methods_and_checks": ["DFT, from structures that the learned potential PET-MAD proposed. Each semilocal functional has its own relaxations, and any other method is a single point on those of r²SCAN+rVV10. A barrier is its top over the starting state, so it leaves out the larger climb from any lower structure on the way. Barriers have no measured values. The nearest checks against measurements follow, for r²SCAN+rVV10. The steepest slope of a uniform reversal's energy against its polarisation, in stress-free cells, against alloy films' coercive fields: 4.0 times as large on 9 values (mark 50%). This missed our marks. In clamped AlScN it's 6 times. Films switch by nuclei and moving walls. That slope's relative changes, against those of coercive fields: the changes are 39% off; 12 of 14 go the right way. This met our marks."], "members": [{"member": "Si", "r²SCAN+rVV10": 112.6, "r²SCAN": 122.5, "PBEsol": 77.0, "LDA": 70.1, "HSE06": 111.2}, {"member": "Ti", "r²SCAN+rVV10": 71.9, "r²SCAN": 81.1, "PBEsol": 42.8, "LDA": 35.8, "HSE06": 71.0}, {"member": "Hf", "r²SCAN+rVV10": 75.5, "r²SCAN": 84.8, "PBEsol": 45.4, "LDA": 39.5, "HSE06": 74.3}], "agreement": {"margin": 2.0, "all methods": {"on_each_member's_sign": {"agree": 3, "disagree": 0}, "on_each_pair's_order": {"agree": 3, "disagree": 0}}, "r²SCAN against r²SCAN+rVV10": {"on_each_member's_sign": {"agree": 3, "disagree": 0}, "on_each_pair's_order": {"agree": 3, "disagree": 0}, "mean_difference": 9.47, "mean_absolute_difference_as_percent_of_the_mean_size": 10.9, "mean_absolute_difference_in_changes_between_members_as_percent_of_their_mean_size": 1.7}, "PBEsol against r²SCAN+rVV10": {"on_each_member's_sign": {"agree": 3, "disagree": 0}, "on_each_pair's_order": {"agree": 3, "disagree": 0}, "mean_difference": -31.6, "mean_absolute_difference_as_percent_of_the_mean_size": 36.5, "mean_absolute_difference_in_changes_between_members_as_percent_of_their_mean_size": 16.0}, "LDA against r²SCAN+rVV10": {"on_each_member's_sign": {"agree": 3, "disagree": 0}, "on_each_pair's_order": {"agree": 3, "disagree": 0}, "mean_difference": -38.2, "mean_absolute_difference_as_percent_of_the_mean_size": 44.1, "mean_absolute_difference_in_changes_between_members_as_percent_of_their_mean_size": 16.0}, "HSE06 against r²SCAN+rVV10": {"on_each_member's_sign": {"agree": 3, "disagree": 0}, "on_each_pair's_order": {"agree": 3, "disagree": 0}, "mean_difference": -1.17, "mean_absolute_difference_as_percent_of_the_mean_size": 1.3, "mean_absolute_difference_in_changes_between_members_as_percent_of_their_mean_size": 1.2}}}, {"quantity": "the barrier on the lowest free path found, in meV per formula unit", "methods_and_checks": ["DFT, from structures that the learned potential PET-MAD proposed. Each semilocal functional has its own relaxations, and any other method is a single point on those of r²SCAN+rVV10. A barrier is its top over the starting state, so it leaves out the larger climb from any lower structure on the way. On a free path the rows of atoms needn't reverse in step, so its barrier depends on the cell's size. The main method is r²SCAN+rVV10. The other methods have only the saddle that is highest in the main one. Barriers have no measured values. The nearest checks against measurements follow, for r²SCAN+rVV10. The steepest slope of a uniform reversal's energy against its polarisation, in stress-free cells, against alloy films' coercive fields: 4.0 times as large on 9 values (mark 50%). This missed our marks. In clamped AlScN it's 6 times. Films switch by nuclei and moving walls. That slope's relative changes, against those of coercive fields: the changes are 39% off; 12 of 14 go the right way. This met our marks."], "members": [{"member": "Si", "r²SCAN+rVV10": 66.9, "r²SCAN": 64.7, "PBEsol": 61.9, "LDA": 62.8, "HSE06": 63.1}, {"member": "Ti", "r²SCAN+rVV10": 67.7, "r²SCAN": 77.8, "PBEsol": 36.4, "LDA": 29.6, "HSE06": 66.9}, {"member": "Hf", "note": "Its own record lists a doubt. In LDA no saddle was found near the free path's top, so it has no value there.", "r²SCAN+rVV10": 59.3, "r²SCAN": 59.8, "PBEsol": 49.6, "HSE06": 56.7}], "agreement": {"margin": 2.0, "all methods": {"on_each_member's_sign": {"agree": 3, "disagree": 0}, "on_each_pair's_order": {"agree": 1, "disagree": 2}}, "r²SCAN against r²SCAN+rVV10": {"on_each_member's_sign": {"agree": 3, "disagree": 0}, "on_each_pair's_order": {"agree": 2, "disagree": 0, "too_close_to_tell": 1}, "mean_difference": 2.8, "mean_absolute_difference_as_percent_of_the_mean_size": 6.6, "mean_absolute_difference_in_changes_between_members_as_percent_of_their_mean_size": 146.4}, "PBEsol against r²SCAN+rVV10": {"on_each_member's_sign": {"agree": 3, "disagree": 0}, "on_each_pair's_order": {"agree": 1, "disagree": 1, "too_close_to_tell": 1}, "mean_difference": -15.3, "mean_absolute_difference_as_percent_of_the_mean_size": 23.7, "mean_absolute_difference_in_changes_between_members_as_percent_of_their_mean_size": 313.1}, "HSE06 against r²SCAN+rVV10": {"on_each_member's_sign": {"agree": 3, "disagree": 0}, "on_each_pair's_order": {"agree": 2, "disagree": 0, "too_close_to_tell": 1}, "mean_difference": -2.4, "mean_absolute_difference_as_percent_of_the_mean_size": 3.7, "mean_absolute_difference_in_changes_between_members_as_percent_of_their_mean_size": 35.7}, "LDA against r²SCAN+rVV10": {"on_each_member's_sign": {"agree": 2, "disagree": 0}, "on_each_pair's_order": {"agree": 0, "disagree": 0, "too_close_to_tell": 1}, "mean_difference": -21.1, "mean_absolute_difference_as_percent_of_the_mean_size": 31.4, "mean_absolute_difference_in_changes_between_members_as_percent_of_their_mean_size": null}}}, {"quantity": "the polarisation that reverses by the layered hexagonal structure, in μC/cm²", "methods_and_checks": ["DFT, from structures that the learned potential PET-MAD proposed. Each semilocal functional has its own relaxations, and any other method is a single point on those of r²SCAN+rVV10. The nearest checks against measurements follow, for r²SCAN+rVV10. The polarisation, against the remanent one of AlScN, AlBN, AlYN, AlGdN, GaScN and ZnMgO films: 7% off on 15 values (mark 10%); the changes are 37% off; 6 of 6 go the right way. This met our marks."], "members": [{"member": "Si", "r²SCAN+rVV10": 108.9, "r²SCAN": 109.7, "PBEsol": 106.7, "LDA": 106.9}, {"member": "Ti", "r²SCAN+rVV10": 105.3, "r²SCAN": 106.6, "PBEsol": 102.3, "LDA": 101.6}, {"member": "Hf", "r²SCAN+rVV10": 101.6, "r²SCAN": 103.1, "PBEsol": 98.2, "LDA": 97.5}], "agreement": {"margin": 0.3, "all methods": {"on_each_member's_sign": {"agree": 3, "disagree": 0}, "on_each_pair's_order": {"agree": 3, "disagree": 0}}, "r²SCAN against r²SCAN+rVV10": {"on_each_member's_sign": {"agree": 3, "disagree": 0}, "on_each_pair's_order": {"agree": 3, "disagree": 0}, "mean_difference": 1.2, "mean_absolute_difference_as_percent_of_the_mean_size": 1.1, "mean_absolute_difference_in_changes_between_members_as_percent_of_their_mean_size": 9.6}, "PBEsol against r²SCAN+rVV10": {"on_each_member's_sign": {"agree": 3, "disagree": 0}, "on_each_pair's_order": {"agree": 3, "disagree": 0}, "mean_difference": -2.87, "mean_absolute_difference_as_percent_of_the_mean_size": 2.7, "mean_absolute_difference_in_changes_between_members_as_percent_of_their_mean_size": 16.4}, "LDA against r²SCAN+rVV10": {"on_each_member's_sign": {"agree": 3, "disagree": 0}, "on_each_pair's_order": {"agree": 3, "disagree": 0}, "mean_difference": -3.27, "mean_absolute_difference_as_percent_of_the_mean_size": 3.1, "mean_absolute_difference_in_changes_between_members_as_percent_of_their_mean_size": 28.8}}}]}